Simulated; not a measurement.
{"formula": "RbSb2Se4", "space_group": "P-1", "property": "Mössbauer parameters", "of": {"nucleus": "121Sb"}, "method": {"name": "r²SCAN+rVV10", "program": "dft", "known_error": "In our tests its isomer shifts missed 16 measured ones by 0.5 mm/s on average, and its quadrupole couplings missed 83 measured ones of various elements, three of them Sb's, by 10% in the median."}, "notes": ["The parameters are for atoms at rest. Velocities are for the γ ray of 37.13 keV. The coupling is eQVzz, for the ground level's tabulated quadrupole moment Q of −543 mb (Stone, IAEA, INDC(NDS)-0833, 2021). A site's number counts its element's sites in the structure's order.", "The isomer shift is against InSb, from the density at the nucleus by a straight line that is fitted to the measured shifts of 16 sites. In our tests that line put InSb itself at +0.47 mm/s, and not at zero. How well it ranks similar crystals hasn't been tested.", "Spin–orbit coupling is left out, which can move the gradients at and beside Sb. In our tests it moved some heavy elements' by next to nothing, and Bi's in Bi₂Se₃ by over half.", "The remaining notes are on the crystal's structure and ground state.", "The gap in r²SCAN+rVV10 is typically 20 to 30% too narrow, by our tests."], "values": {"sites": {"Sb1": {"isomer_shift_mm_per_s": -5.31, "quadrupole_coupling_mm_per_s": 9.42, "Vzz_1e21_V_per_m2": -21.5, "asymmetry": 0.17, "Vzz_axis": "at 21° to its shortest bond (to Se)"}, "Sb2": {"isomer_shift_mm_per_s": -4.63, "quadrupole_coupling_mm_per_s": 8.75, "Vzz_1e21_V_per_m2": -20.0, "asymmetry": 0.49, "Vzz_axis": "at 44° to its shortest bond (to Se)"}}, "mean_isomer_shift_mm_per_s": -4.97}, "structure": {"cell": {"a": 6.486, "b": 7.04, "c": 9.636, "alpha": 80.87, "beta": 85.76, "gamma": 74.5}, "sites": [["Rb", "2i", 0.1759, 0.183, 0.0618], ["Sb", "2i", 0.1595, 0.1858, 0.5436], ["Sb", "2i", 0.439, 0.5999, 0.6678], ["Se", "2i", 0.0871, 0.4881, 0.7148], ["Se", "2i", 0.2182, 0.8527, 0.3847], ["Se", "2i", 0.3232, 0.9335, 0.771], ["Se", "2i", 0.3926, 0.5944, 0.0847]], "relaxed_in": "r²SCAN+rVV10", "starting_structure": "a calculated one from the Materials Project"}, "ground_state": {"method": "r²SCAN+rVV10", "program": "dft", "energy_above_hull_meV_per_atom": 0, "magnetic_order": "none"}, "notes_on_the_results": {"notes": ["By Löwdin's projections, Sb1's valence shell holds 1.86 s and 2.54 p electrons, of which the p orbital along the axis of Vzz holds 0.95 electrons, and the two across it 0.79 each on average; Sb2's valence shell holds 1.82 s and 2.59 p electrons, of which the p orbital along the axis of Vzz holds 1.00 electrons, and the two across it 0.80 each on average. These counts move charge from anions to cations, so they compare only between sites with like neighbours, and to about 0.03 electron. In our tests such counts followed large changes of a gradient, but not always those of about 10%. In a few test crystals an s electron was worth about −19 mm/s of shift, and a p electron +1."]}, "run_times": {"this_property": ["r²SCAN+rVV10 single point with electric field gradients (14 atoms, 100 k-points): 13 s on 16 vCPUs (AMD EPYC).", "r²SCAN+rVV10 single point (14 atoms, 100 k-points): 29 s on 16 vCPUs (AMD EPYC).", "Together these used 11 vCPU-minutes."]}}